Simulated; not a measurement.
{"formula": "BaPbO3", "space_group": "Pm-3m", "property": "Bader charges", "method": {"name": "r²SCAN, with Bader's analysis of the density", "program": "our DFT code", "known_error": "In our tests on over 100 crystals, our DFT code's and VASP's mean charges of an element differed by 0.01 e in the median, and by about 0.3 e at most, in perchlorates, where our DFT code's match a calculation with all the electrons."}, "notes": ["A Bader charge is not an oxidation state: in a salt it's usually smaller, and in an alloy it also counts how the atoms share the space.", "Our own script averages the atoms' charges, and gives any maximum of the density on a bond between two like atoms of a non-metal or metalloid to those atoms.", "Electrons between the atoms, as in an electride, count as an atom's unless the density has a maximum there.", "The values leave out spin–orbit coupling."], "structure": {"cell": {"a": 4.292}, "sites": [["Ba", "1a", 0, 0, 0], ["Pb", "1b", 0.5, 0.5, 0.5], ["O", "3c", 0, 0.5, 0.5]], "relaxed_in": "r²SCAN", "starting_structure": "a calculated one from the Materials Project"}, "values": {"mean_charges_e": {"Ba": 1.61, "Pb": 2.16, "O": -1.25}, "mean_basin_volumes_Å3": {"Ba": 23.7, "Pb": 12.9, "O": 14.2}}, "ground_state": {"method": "r²SCAN", "program": "our DFT code", "energy_above_hull_meV_per_atom": 19, "magnetic_order": "none"}, "notes_on_the_results": {"notes": ["The remaining notes are on the crystal's structure and ground state.", "The crystal lies 19 meV per atom above another structure of this formula, a measured one (COD 1528128) in space group Imma."]}, "run_times": {"this_property": ["Our DFT code, r²SCAN single point with Bader charges (5 atoms, 1,024 k-points): 7 s on 4 vCPUs (AMD EPYC)."]}}